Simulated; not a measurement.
{"formula": "Ag5SbS4Cl2", "space_group": "Amm2", "property": "relaxed structure and formation energy", "method": {"name": "r²SCAN", "program": "dft", "known_error": "On compounds other than oxides and halides in our tests, it missed measured formation enthalpies by 0.06 eV per atom and volumes by 1.6% on average. Its competing phases and elements may have used any of our builds. Put on one zero, their energies agreed within 0.13 meV per atom in nine of ten, but about one magnetic run in fifty ended in another state."}, "notes": ["A learned potential took the relaxation's first steps, and DFT finished it. No distortion of lower symmetry was looked for, except any that an order of spins or orbitals brings, so the crystal may be unstable against one.", "The values with spin–orbit coupling rest on a further run, with no atom moved. All the others leave it out.", "The hull is built from a list of measured and predicted phases of these elements, in the same method. Most of those were relaxed by a learned potential and then loosely by DFT, which in a few left the potential's cell as it was.", "In our tests the cohesive energies of 22 transition metals missed by 0.4 eV per atom on average, and a compound carries its elements' errors in proportion.", "A label such as Ag1 counts that element's sites, in the structure's order.", "Our list of phases has no other structure of this formula, so none was compared.", "r²SCAN puts Cu's and Ag's filled d levels too high, so such a compound's gap is typically 0.6 to 1.1 eV too narrow, and can close."], "values": {"formation_energy_eV_per_atom": -0.339, "energy_above_hull_meV_per_atom": 7, "cohesive_energy_eV_per_atom": 2.95, "band_gap_eV": 1.07, "gap_is_direct": true, "least_direct_gap_eV": 1.07, "density_g_per_cm3": 5.16, "volume_Å3_per_atom": 23.07, "magnetic_order": "none", "formation_energy_with_spin_orbit_eV_per_atom": -0.335, "band_gap_with_spin_orbit_eV": 1.06, "least_direct_gap_with_spin_orbit_eV": 1.06, "dimensions_of_bonding": 3, "is_polar": true, "nearest_neighbours_Å": {"Sb–S": 2.37, "Ag–S": 2.53, "Ag–Cl": 2.64}, "neighbours": {"Ag1": "2 S at 2.53 Å and 2 Cl at 2.64 Å [AgS₂Cl₂ tetrahedron, angles 97 to 116°]", "Ag2": "3 S (1 at 2.53, 1 at 2.56 and 1 at 2.92 Å) and 2 Cl at 2.65 and 2.99 Å [AgS₃Cl₂ square pyramid]", "Sb": "4 S at 2.37 Å [SbS₄ tetrahedron]", "S1": "1 Sb at 2.37 Å and 3 Ag (1 at 2.53 and 2 at 2.56 Å)", "S2": "1 Sb at 2.37 Å and 4 Ag (2 at 2.53 and 2 at 2.92 Å)", "Cl": "5 Ag (1 at 2.64, 2 at 2.65 and 2 at 2.99 Å)"}, "shortest_distances_of_other_pairs_Å": {"Ag–Ag": 3.36, "Ag–Sb": 3.82}, "lowest_mixture_of_other_formulas": [{"formula": "Ag5S2Cl", "space_group": "Pna2_1", "share_of_atoms": 0.389, "formation_energy_eV_per_atom": -0.263, "structure_is_by_analogy": true}, {"formula": "Ag2Sb2S3Cl2", "space_group": "P-1", "share_of_atoms": 0.375, "formation_energy_eV_per_atom": -0.497, "structure_is_by_analogy": true}, {"formula": "AgS2", "space_group": "Pa-3", "share_of_atoms": 0.167, "formation_energy_eV_per_atom": -0.08, "structure_is_by_analogy": true}, {"formula": "AgCl", "space_group": "Fm-3m", "share_of_atoms": 0.069, "formation_energy_eV_per_atom": -0.642, "structure_is_from": "the Materials Project"}], "energy_above_that_mixture_meV_per_atom": 7}, "structure": {"cell": {"a": 7.672, "b": 11.606, "c": 6.218}, "sites": [["Ag", "2a", 0, 0, 0], ["Ag", "8f", 0.2698, 0.1954, 0.4578], ["Sb", "2b", 0.5, 0, 0.052], ["S", "4c", 0.2471, 0, 0.2706], ["S", "4e", 0.5, 0.1655, 0.8274], ["Cl", "4d", 0, 0.1703, 0.7189]], "relaxed_in": "r²SCAN", "before_relaxation": {"source": "a calculated one, made by putting other elements into a structure from the Materials Project or the Crystallography Open Database and relaxing it with the learned potential PET-OMat", "space_group": "Amm2", "cell": {"a": 7.668, "b": 11.571, "c": 6.457}, "sites": [["Ag", "2a", 0, 0, 0], ["Ag", "8f", 0.2775, 0.1868, 0.48], ["Sb", "2b", 0.5, 0, 0.0636], ["S", "4c", 0.2426, 0, 0.2739], ["S", "4e", 0.5, 0.1699, 0.8464], ["Cl", "4d", 0, 0.1686, 0.7201]]}}, "notes_on_the_results": {"notes": ["Through its 2 S and 2 Cl, Ag1 shares corners with 12 Ag (Ag–Cl/S–Ag 94 to 119°) and 2 Sb. Through its 3 S and 2 Cl, Ag2 shares edges with 4 Ag, and corners with 8 Ag (Ag–Cl/S–Ag 94 to 142°) and 3 Sb. Through its 4 S, Sb shares corners with 14 Ag.", "The formation energy is relative to fcc Ag, rhombohedral Sb, orthorhombic S₈ and Cl₂ molecules.", "No moments survive from a start with parallel spins.", "The band gap is direct, at Γ."]}, "run_times": {"relaxation_and_ground_state": ["r²SCAN single point, 3 runs (12 atoms): from 10 s (24 k-points) to 36 s (36 k-points, spin-polarised) on 4 vCPUs (Intel Xeon), summing to 73 s.", "r²SCAN relaxation (12 atoms, 36 k-points, 6 steps): 34 s on 4 vCPUs (Intel Xeon).", "r²SCAN single point with band energies (12 atoms, 45 k-points, bands at 67 k-points): 38 s on 16 vCPUs (Intel Xeon).", "r²SCAN single point with band energies (12 atoms, 45 k-points, bands at 9 k-points): 13 s on 4 vCPUs (Intel Xeon).", "r²SCAN+SOC single point with band energies (12 atoms, 24 k-points, bands at 11 k-points): 39 s on 16 vCPUs (Intel Xeon).", "Together these used 29 vCPU-minutes."]}}